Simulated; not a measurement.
{"material": "amorphous SiO₂/largely crystalline HfO₂ with an oxide layer of 50% Bi and 50% La", "family": "dipole layers between amorphous silica and largely crystalline hafnia", "design": {"dopant": "La", "codopant": "Bi", "share": 50}, "added_cations_1e14_per_cm2": {"Bi": 3.63, "La": 3.63}, "method": "Learned potentials made this structure. NEP89 quenched the two films, and PET-MAD relaxed them, and then, with every mass set to 25 u, melted the middle of the stack at 5000 K, held it at 3200 K for 4.5 ps, cooled it to 1400 K in 9 ps and then to 100 K, and relaxed it. r²SCAN at 500 eV (PAW, Γ point, dipole correction) then relaxed it for up to 12 steps, towards 0.12 eV/Å. Atoms tagged 0 stayed where the potentials put them, and those tagged 2 moved as one body. The undoped stacks' and crystalline oxides' values were calculated beforehand in the DFT code, with the same PAW files. A threshold shift is the vacuum step of a blank, which is the same stack with a layer of HfO₂, less this stack's.", "check_against_measurements": "This method missed its check: for six elements, differences between mean shifts were 0.32 V off, where 0.25 was allowed and predicting no change gives 0.44. That supports a large change's direction, and not its size. The other quantities are unchecked. No measured shift was compared for Bi.", "limits": "There is no silicon channel, gate metal or fixed charge, and the layer was put at the interface by hand. The potentials have no explicit long-range electrostatics. PET-MAD's energies favour large dipoles more than r²SCAN's do, so it probably exaggerates differences between layers. The slab's free faces can set its gap. The melt's height is fixed by an assumed volume for each oxide, which the added thickness mostly repeats.", "note": "This is one small glass. Its step scatters from glass to glass by 0.6 to 1.2 V, depending on the layer, so only the mean of many is a prediction. A state's shares are as the DFT code divides it among the atoms, and another division would give other shares.", "zero_of_the_shifts": "The blank only adds HfO₂ to HfO₂, which should shift nothing, yet its vacuum step lies 0.26 ± 0.05 V from that of the stack with no layer, for an unknown cause. So the zero of these shifts is unsure by about that much, and those from the blank were mostly more negative than the measured ones.", "threshold_shift_of_all_cells_V": {"mean": -0.727, "standard_error": 0.077, "cells": 128, "mean_from_the_stack_with_no_layer": -0.463}, "r2SCAN": {"vacuum_step_hafnia_less_silica_eV": -0.696, "slab_gap_eV": 4.142, "highest_filled_state_shares": {"O": 0.95, "Si": 0.0, "Hf": 0.04, "La": 0.0, "Bi": 0.0}, "lowest_empty_state_shares": {"O": 0.43, "Si": 0.03, "Hf": 0.02, "La": 0.06, "Bi": 0.47}, "threshold_shift_V": -0.311, "largest_force_left_eV_per_angstrom": 0.095, "dopants": {"Bi": {"effective_coordination_number": 3.38, "oxygen_bond_angstrom": 2.17, "share_of_its_oxygens_on_Si": 0.33, "share_of_its_oxygens_on_Hf": 0.58}, "La": {"effective_coordination_number": 5.67, "oxygen_bond_angstrom": 2.424, "share_of_its_oxygens_on_Si": 0.43, "share_of_its_oxygens_on_Hf": 0.52}}, "Si_O_Si_bridges": 42, "oxygens_on_one_Si": 12, "O_O_bonds": 0}, "structure_from_the_learned_potentials": {"cell_angstrom": [10.5, 10.5, 30.0], "elements": "O Si O Si O O O O O O Si O Si O O O O Si O Si O O O Si O O Si O O O O Si Si Si O O Si O Si O O O O O O O Si Si Si O Si O Si Si O Si O O O O Si O Si Si O O O O O O Si O O Hf O O Hf Hf Hf Hf O Hf O O Hf O Hf Hf Hf Hf O Hf O O O Hf O O Hf Hf O O O O O O O O O O O Hf Hf O O O O O Hf O Hf Hf O Hf Hf O O O Hf O O O O O O O Hf O O O O O O O O O O O O O O La O Bi O O Bi La Bi O La Bi La O", "tags": "01110011101001001010010001100110000011100011000111010000011110111111101121121222211212222111122112211222212212121121222121121112222112111112121111111111111111111111", "positions_angstrom": [[3.092, 1.121, 7.763], [0.488, 9.437, 10.464], [5.431, 5.915, 9.772], [8.071, 10.265, 10.54], [2.183, 6.984, 5.972], [3.866, 6.94, 8.013], [1.743, 2.105, 9.904], [10.253, 8.038, 10.118], [2.942, 1.532, 12.269], [9.058, 6.115, 8.681], [0.952, 7.984, 13.001], [5.565, 9.463, 7.605], [1.804, 0.98, 8.729], [0.333, 5.468, 10.458], [3.583, 2.873, 5.949], [0.832, 9.074, 6.611], [9.078, 3.025, 10.797], [8.568, 6.41, 7.171], [1.675, 10.039, 9.529], [7.041, 9.083, 8.166], [3.903, 4.361, 8.246], [9.69, 10.428, 10.438], [1.005, 6.893, 8.284], [4.42, 4.039, 6.732], [9.868, 6.897, 6.282], [8.274, 1.716, 13.04], [7.248, 0.42, 13.189], [9.535, 0.22, 5.602], [8.294, 2.97, 8.232], [9.574, 4.054, 13.204], [1.935, 8.444, 14.225], [8.001, 0.454, 6.135], [0.483, 0.132, 6.337], [3.167, 1.306, 6.158], [6.786, 10.088, 5.397], [8.024, 4.979, 6.548], [1.705, 5.424, 11.304], [5.352, 5.152, 12.266], [6.363, 5.252, 10.914], [7.524, 7.674, 7.413], [7.779, 2.079, 5.957], [0.487, 0.898, 7.784], [7.312, 9.062, 9.739], [7.67, 5.98, 11.392], [7.997, 10.326, 7.664], [5.934, 3.531, 6.939], [3.774, 6.914, 6.368], [7.842, 2.738, 9.815], [1.746, 2.3, 11.537], [1.275, 9.138, 11.857], [7.532, 3.424, 6.88], [1.566, 6.493, 12.516], [3.947, 5.738, 9.119], [5.308, 9.598, 6.008], [4.627, 8.132, 5.657], [0.841, 7.464, 6.76], [4.285, 0.281, 5.59], [4.264, 9.828, 15.316], [7.396, 1.188, 10.087], [0.349, 1.924, 12.281], [9.413, 2.714, 12.365], [4.343, 5.45, 5.904], [10.388, 6.607, 9.413], [4.948, 5.718, 13.809], [6.594, 3.674, 10.395], [5.842, 2.73, 15.044], [2.026, 3.92, 11.814], [2.9, 5.866, 10.316], [7.735, 9.865, 12.066], [1.712, 0.873, 5.526], [6.538, 4.015, 15.74], [7.398, 10.187, 14.642], [3.739, 3.128, 22.596], [6.64, 8.315, 19.074], [2.807, 10.152, 18.883], [8.939, 8.374, 24.55], [0.244, 7.306, 16.631], [10.236, 3.123, 24.179], [2.325, 8.376, 23.078], [4.988, 3.124, 24.18], [6.46, 10.124, 22.788], [1.351, 8.528, 19.343], [8.368, 1.082, 16.604], [8.988, 6.623, 22.593], [9.013, 10.019, 20.448], [8.939, 1.376, 24.55], [10.236, 6.623, 24.178], [10.237, 10.122, 24.179], [7.573, 1.374, 23.075], [9.266, 2.762, 17.244], [9.887, 7.973, 13.222], [3.838, 2.98, 20.486], [9.329, 8.624, 16.309], [8.988, 10.122, 22.593], [3.69, 8.376, 24.554], [6.557, 5.0, 18.941], [5.275, 6.658, 18.754], [3.69, 4.88, 24.555], [2.324, 4.877, 23.079], [3.986, 6.613, 20.427], [5.797, 8.92, 17.327], [0.88, 4.874, 24.601], [3.69, 1.377, 24.553], [8.939, 4.875, 24.551], [1.211, 6.626, 22.79], [2.607, 8.408, 20.974], [8.99, 3.124, 22.592], [6.133, 8.373, 24.599], [8.272, 1.386, 20.937], [6.461, 3.123, 22.79], [7.732, 4.891, 20.902], [4.987, 10.123, 24.18], [1.438, 1.251, 18.623], [7.829, 9.887, 18.909], [6.132, 1.373, 24.601], [0.015, 6.896, 18.58], [1.21, 3.124, 22.791], [1.211, 10.126, 22.79], [7.574, 4.874, 23.075], [7.837, 6.622, 18.88], [2.323, 1.375, 23.079], [9.201, 6.617, 20.437], [7.79, 8.3, 20.95], [7.573, 8.374, 23.075], [3.949, 10.271, 20.536], [5.103, 8.594, 20.375], [2.481, 1.365, 20.966], [3.739, 10.125, 22.595], [4.987, 6.623, 24.179], [6.46, 6.623, 22.788], [3.739, 6.626, 22.594], [1.595, 8.612, 17.211], [10.365, 6.091, 15.043], [0.881, 8.374, 24.602], [5.029, 1.401, 20.246], [0.483, 1.268, 16.89], [9.013, 3.255, 20.489], [2.68, 4.916, 20.91], [5.073, 4.612, 20.216], [0.881, 1.373, 24.603], [10.271, 4.914, 20.481], [6.132, 4.872, 24.601], [2.707, 6.91, 18.959], [10.324, 8.269, 20.699], [7.994, 3.461, 18.71], [4.667, 7.284, 14.023], [5.872, 4.464, 17.145], [0.28, 4.007, 16.846], [10.412, 2.572, 19.151], [3.796, 4.694, 14.222], [2.073, 6.002, 16.469], [1.419, 4.831, 18.799], [8.139, 3.874, 15.938], [1.306, 4.588, 15.061], [2.761, 2.842, 18.764], [0.238, 10.336, 19.419], [9.704, 10.44, 15.444], [4.713, 2.777, 12.976], [3.819, 9.261, 13.412], [5.698, 0.739, 12.968], [8.574, 6.121, 13.524], [6.087, 0.303, 16.301], [3.759, 7.711, 16.742], [6.339, 5.342, 14.669]]}, "structure_after_r2SCAN": {"cell_angstrom": [10.5, 10.5, 30.0], "elements": "O Si O Si O O O O O O Si O Si O O O O Si O Si O O O Si O O Si O O O O Si Si Si O O Si O Si O O O O O O O Si Si Si O Si O Si Si O Si O O O O Si O Si Si O O O O O O Si O O Hf O O Hf Hf Hf Hf O Hf O O Hf O Hf Hf Hf Hf O Hf O O O Hf O O Hf Hf O O O O O O O O O O O Hf Hf O O O O O Hf O Hf Hf O Hf Hf O O O Hf O O O O O O O Hf O O O O O O O O O O O O O O La O Bi O O Bi La Bi O La Bi La O", "tags": "01110011101001001010010001100110000011100011000111010000011110111111101121121222211212222111122112211222212212121121222121121112222112111112121111111111111111111111", "positions_angstrom": [[3.092, 1.121, 7.763], [0.563, 9.406, 10.44], [5.43, 5.886, 9.786], [8.157, 10.27, 10.523], [2.183, 6.984, 5.972], [3.866, 6.94, 8.013], [1.768, 2.084, 9.914], [10.292, 8.0, 10.167], [3.019, 1.539, 12.267], [9.058, 6.115, 8.681], [1.159, 8.039, 13.0], [5.565, 9.463, 7.605], [1.804, 0.98, 8.729], [0.358, 5.438, 10.442], [3.583, 2.873, 5.949], [0.832, 9.074, 6.611], [9.17, 3.049, 10.763], [8.568, 6.41, 7.171], [1.717, 10.004, 9.462], [7.041, 9.083, 8.166], [3.903, 4.361, 8.246], [9.775, 10.406, 10.378], [1.005, 6.893, 8.284], [4.42, 4.039, 6.732], [9.868, 6.897, 6.282], [8.359, 1.81, 13.016], [7.41, 0.471, 13.183], [9.535, 0.22, 5.602], [8.294, 2.97, 8.232], [9.706, 4.136, 13.131], [2.246, 8.438, 14.146], [8.001, 0.454, 6.135], [0.483, 0.132, 6.337], [3.167, 1.306, 6.158], [6.786, 10.088, 5.397], [8.024, 4.979, 6.548], [1.728, 5.415, 11.3], [5.394, 5.069, 12.268], [6.387, 5.231, 10.921], [7.524, 7.674, 7.413], [7.779, 2.079, 5.957], [0.487, 0.898, 7.784], [7.34, 9.083, 9.74], [7.663, 6.01, 11.41], [7.997, 10.326, 7.664], [5.934, 3.531, 6.939], [3.774, 6.914, 6.368], [7.907, 2.746, 9.822], [1.816, 2.297, 11.545], [1.424, 9.122, 11.789], [7.532, 3.424, 6.88], [1.587, 6.475, 12.521], [3.947, 5.738, 9.119], [5.308, 9.598, 6.008], [4.627, 8.132, 5.657], [0.841, 7.464, 6.76], [4.285, 0.281, 5.59], [4.53, 9.831, 15.275], [7.483, 1.193, 10.092], [0.42, 1.93, 12.287], [9.514, 2.773, 12.336], [4.343, 5.45, 5.904], [10.397, 6.588, 9.417], [5.161, 5.665, 13.83], [6.667, 3.678, 10.384], [6.036, 2.664, 15.114], [2.084, 3.92, 11.8], [2.9, 5.9, 10.307], [7.895, 9.899, 12.07], [1.712, 0.873, 5.526], [6.792, 3.96, 15.726], [7.619, 10.247, 14.629], [4.039, 3.153, 22.576], [6.915, 8.319, 19.044], [3.079, 10.162, 18.857], [9.24, 8.399, 24.531], [0.428, 7.343, 16.66], [10.536, 3.148, 24.159], [2.625, 8.401, 23.058], [5.288, 3.149, 24.161], [6.76, 10.149, 22.769], [1.61, 8.557, 19.345], [8.624, 1.052, 16.637], [9.289, 6.648, 22.573], [9.273, 10.045, 20.426], [9.239, 1.401, 24.531], [10.536, 6.648, 24.159], [10.538, 10.148, 24.16], [7.873, 1.399, 23.055], [9.526, 2.748, 17.237], [10.121, 8.112, 13.368], [4.12, 2.994, 20.46], [9.548, 8.692, 16.348], [9.288, 10.147, 22.574], [3.99, 8.402, 24.534], [6.843, 5.015, 18.928], [5.557, 6.66, 18.773], [3.99, 4.905, 24.535], [2.624, 4.902, 23.059], [4.252, 6.63, 20.399], [6.084, 8.889, 17.279], [1.18, 4.899, 24.581], [3.99, 1.402, 24.534], [9.24, 4.9, 24.532], [1.511, 6.651, 22.77], [2.885, 8.434, 20.955], [9.29, 3.149, 22.573], [6.433, 8.398, 24.579], [8.557, 1.412, 20.921], [6.762, 3.148, 22.77], [8.016, 4.919, 20.878], [5.288, 10.148, 24.16], [1.716, 1.263, 18.595], [8.074, 9.922, 18.901], [6.432, 1.398, 24.582], [0.268, 6.926, 18.602], [1.511, 3.149, 22.772], [1.511, 10.151, 22.771], [7.874, 4.899, 23.056], [8.123, 6.634, 18.84], [2.623, 1.4, 23.059], [9.479, 6.642, 20.416], [8.067, 8.309, 20.922], [7.873, 8.399, 23.056], [4.223, 10.293, 20.517], [5.375, 8.628, 20.334], [2.768, 1.38, 20.948], [4.039, 10.15, 22.575], [5.287, 6.648, 24.159], [6.76, 6.648, 22.768], [4.04, 6.652, 22.575], [1.801, 8.659, 17.193], [10.417, 6.097, 15.123], [1.182, 8.399, 24.583], [5.3, 1.416, 20.203], [0.747, 1.256, 16.865], [9.299, 3.28, 20.469], [2.968, 4.942, 20.876], [5.364, 4.595, 20.192], [1.182, 1.398, 24.583], [10.551, 4.937, 20.46], [6.432, 4.898, 24.581], [2.979, 6.944, 18.928], [10.601, 8.302, 20.702], [8.283, 3.478, 18.693], [4.985, 7.247, 14.038], [6.167, 4.486, 17.121], [0.547, 3.982, 16.822], [10.707, 2.589, 19.146], [3.992, 4.71, 14.339], [2.227, 6.086, 16.411], [1.685, 4.845, 18.775], [8.386, 3.774, 15.904], [1.443, 4.67, 15.026], [3.033, 2.858, 18.742], [0.51, 10.372, 19.422], [9.961, 10.458, 15.422], [4.764, 2.727, 13.11], [4.153, 9.205, 13.378], [5.85, 0.741, 12.95], [8.764, 6.227, 13.457], [6.383, 0.323, 16.341], [3.967, 7.795, 16.727], [6.593, 5.226, 14.587]]}, "run_times": ["melt and quench of 2 cells with the learned potential PET-MAD, 64 runs (164 atoms): 2,328 to 7,603 s each on 4 vCPUs (AMD EPYC, Intel Xeon).", "r²SCAN relaxation, 128 runs (164 atoms): 131 to 1,027 s each on 16 vCPUs (AMD EPYC, Intel Xeon).", "HSE06 single point, 4 runs (164 atoms): 417 to 1,067 s each on 16 vCPUs (AMD EPYC, Intel Xeon)."]}